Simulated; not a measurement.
{"step": "Mo(CH2CHCH2)Cp(CO)2* + O* → MoCp(CO)2* + CH2CH(CH2)O*", "abbreviations": {"Cp": "cyclopentadienyl, C5H5"}, "face": "Mo(111)", "about": "Part of a network of reactions for the thermal atomic layer deposition of Mo on itself. The slab was cut from the crystal at rev-vdW-DF2's lattice (a = 3.149 Å), and is 9.7 Å thick, with its lowest 50% of atoms held. In rev-vdW-DF2 its surface energy is 8% above that of the lowest face that was tried, (110). In rev-vdW-DF2's tests of this slab with Cl, CO and an adatom, a finer k-mesh than the energies' moved an energy of adsorption by up to 0.03 eV (1.5%), a wider cell (where the site was the same) by 0.010 eV (0.6%), and more held layers by 0.06 eV (3.7%), where the percentages are of those energies' mean size.", "method": "Plane-wave PAW DFT in our DFT code. rev-vdW-DF2 made the structures and vibrations, from starts that learned potentials proposed, and r²SCAN+rVV10, optB88-vdW and RPBE are single points on those structures. optB88-vdW is close kin to rev-vdW-DF2, so their agreement shows little, and RPBE has no dispersion, so it binds large fragments too weakly. A star marks what is adsorbed. Each fragment is alone in its cell on a clean face, where a film that grows is crowded and rough. Energies are electronic, with no zero-point energy unless they say so. The slab is Mo108, with its lowest 54 atoms held, in a cell of 1.55 nm² by 27.5 Å, with a dipole correction. Its k-mesh is 2×2 shifted for structures and 2×2 shifted for energies, which are extrapolated from a Gaussian smearing of 0.2 eV. Each energy had a search for lower electronic states. rev-vdW-DF2's also tested for a magnet, and the other methods have spin only where it found one. Wavenumbers are with the slab held still, so by the reduced mass the stretch of a bond to one of its atoms is too low, by up to about half where that atom is much the lighter. Reactants and products are each at their lowest found, and apart, from runs that aren't among those timed here. For a metal complex that any cycle doses, a whole silane, H2, O2, O3 and N2O, that is only among the forms in which it lands from the gas. Atoms count as bonded within 1.22 times the sum of their covalent radii plus 0.1 Å, and hollows of different stacking aren't told apart.", "search": "The learned potential PET-MAD began 64 scans, and refined the lowest. Another learned potential climbed from 32 copies of the lowest tops. A second search began from a low pose of Mo(CH2CHCH2)Cp(CO)2* that DFT had relaxed. DFT tried 3 of the lowest paths, and a lower one may exist. Moves between sites and conformers are taken to be faster than the step. One calculator jumped between all these structures, which is the likely cause of any warning on its trajectory's energy.", "known_errors": ["Against 15 barriers of small molecules on Ru, Rh, Ir and NiAl, derived from measurements (three are those of functionals that match molecular beams, one of them RPBE), the mean absolute error was 0.41 eV (46% of the mean size) in rev-vdW-DF2, 0.50 (55%) in r²SCAN+rVV10, 0.35 (39%) in optB88-vdW and 0.16 (18%) in RPBE. On average rev-vdW-DF2 put the 7 from the gas 0.56 eV (77%) too low, the 5 splittings on the surface 0.29 eV (31%) too low and the 3 recombinations 0.28 eV (22%) too high. In rev-vdW-DF2, 29 differences between them of over 0.2 eV (0.87 on average) were 58% off, and 86% had the right sign. So rev-vdW-DF2 missed our pass mark (0.2 eV and 25%, with differences under 50% off and 85% right in sign). RPBE met it. Trends between faces are barely tested. No measured case had a halogen, a precursor or a large ligand, or was on Mo or a silicide.", "In all 26 whole reactions that were checked against tabulated enthalpies (of metal halides, carbonyls and RuO₄), all four methods put the way from the gaseous precursor to the film too far uphill, by a mean 1.6 to 1.9 eV a molecule (47% to 57% of the mean size). Their spread doesn't show this error, and how it's shared among the steps is unknown.", "A random 162 steps were searched again on PET-MAD alone, about three times as hard and from another seed. In rev-vdW-DF2 its top was over 0.1 eV lower (about 14% of a typical barrier) in 24, and that much higher in 11. Only 10 of the lower ones were converged saddles that lead to the products, and those were at most 0.5 eV lower.", "As a test of the program alone, VASP made r²SCAN+rVV10 single points on the same structures for 1099 steps of smaller fragments without spin. Its barriers differed from our DFT code's by a mean 0.004 eV (0.6% of their mean size), and by at most 0.03."], "outcome": "On the lowest proposed path DFT couldn't converge this step's saddle, so the barrier is only an estimate, which may be too high or too low. The top is no stationary point: DFT relaxed it with its reacting coordinates held where PET-MAD's path was highest, and with springs on any other bond within the adsorbate that was about to part. ", "reaction_energy_eV": {"rev-vdW-DF2": 0.72, "r²SCAN+rVV10": 0.71, "optB88-vdW": 0.77, "RPBE": 0.73, "range": "0.06 eV, 8% of their mean size (0.06 eV without RPBE)", "signs": "agree"}, "in_rev-vdW-DF2": {"apart": {"Mo(CH2CHCH2)Cp(CO)2*": "Mo to 4 Mo; C to 1 Mo; C to 2 Mo (×3); C to 4 Mo; O to 2 Mo; O to 1 Mo", "O*": "O to 4 Mo", "MoCp(CO)2*": "Mo to 7 Mo; C to 1 Mo (×2); C to 2 Mo (×4); O to 2 Mo (×2)", "CH2CH(CH2)O*": "C to 1 Mo (×2); O to 1 Mo"}, "at_the_top": {"bonds_to_the_slab_Å": {"Mo1–Mo(s)": [2.73, 2.85, 2.89, 3.16], "C2–Mo(s)": [2.29, 2.4], "C20–Mo(s)": [2.17, 2.2, 2.29, 2.58], "O21–Mo(s)": [2.13, 2.16], "C22–Mo(s)": [2.13, 2.46], "O23–Mo(s)": [2.09], "O24–Mo(s)": [2.04, 2.13, 2.21, 2.23]}, "own_bonds_Å": {"C2–C5": 1.47, "C5–C7": 1.35, "Mo1–C10": 2.37, "Mo1–C12": 2.35, "C10–C12": 1.42, "Mo1–C14": 2.36, "C12–C14": 1.43, "Mo1–C16": 2.38, "C14–C16": 1.42, "Mo1–C18": 2.37, "C10–C18": 1.43, "C16–C18": 1.43, "Mo1–C20": 2.04, "C20–O21": 1.39, "Mo1–C22": 2.02, "C22–O23": 1.29}, "bader_charge_e": -3.33, "bader_charges_e": {"Mo1": 0.97, "C2": -0.39, "C5": 0.03, "C7": -0.06, "C10": -0.14, "C12": -0.12, "C14": -0.11, "C16": -0.1, "C18": -0.13, "C20": -0.41, "O21": -1.06, "C22": 0.08, "O23": -1.13, "O24": -1.09}, "work_function_eV": {"clean": 4.27, "with_it": 4.04}, "d_band_centre_of_the_bonded_atoms_when_clean_eV": -0.16, "largest_move_of_a_slab_atom_Å": 0.22, "wavenumbers_cm-1": "73i 55 63 72 91 112 124 127 139 159 182 253 282 287 301 317 331 335 348 351 369 387 430 431 441 465 466 521 584 589 602 625 641 782 790 806 817 822 827 875 905 920 962 979 995 1000 1043 1045 1052 1076 1113 1165 1241 1262 1272 1336 1347 1356 1390 1409 1421 1572 2672 2844 2911 3054 3135 3140 3145 3151 3155 3167"}}, "notes": ["Whatever has over nine atoms other than H is in a wider cell than the rest. Each energy is taken against its own cell's clean slab."], "run_times": ["a search for a fragment's poses with the learned potential PET-MAD (131 atoms): 2,423 s on 16 vCPUs (AMD EPYC).", "a search for a step's saddles with the learned potential PET-MAD, 2 runs (132 atoms): 6,232 to 8,964 s each on 16 vCPUs (Intel Xeon).", "rev-vdW-DF2 search for a saddle and its ends in our DFT code, with the learned potential PET-MAD choosing the steps, 2 runs (132 atoms): 5,870 to 13,567 s each on 16 vCPUs (Intel Xeon).", "rev-vdW-DF2 relaxation of a slab in our DFT code (108 atoms): 110 s on 16 vCPUs (AMD EPYC).", "rev-vdW-DF2 single point on a slab in our DFT code, with a search for lower electronic states, 3 runs (108 to 132 atoms): 54 to 3,140 s each on 16 vCPUs (AMD EPYC, Intel Xeon).", "r²SCAN+rVV10 single point on a slab in our DFT code, with a search for lower electronic states, 2 runs (108 to 132 atoms): 330 to 632 s each on 16 vCPUs (Intel Xeon).", "optB88-vdW single point on a slab in our DFT code, with a search for lower electronic states, 2 runs (108 to 132 atoms): 64 to 101 s each on 16 vCPUs (AMD EPYC).", "RPBE single point on a slab in our DFT code, with a search for lower electronic states, 2 runs (108 to 132 atoms): 67 to 70 s each on 16 vCPUs (AMD EPYC).", "searches for saddles and their ends with a learned potential, and not DFT (132 atoms): 40 s on one shared H100.", "rev-vdW-DF2 relaxation of a held top in our DFT code, with the learned potential PET-MAD choosing the steps (132 atoms): 141 s on 16 vCPUs (AMD EPYC).", "rev-vdW-DF2 force constants of an adsorbate by finite differences in our DFT code, 4 runs (132 atoms): 1,297 to 3,098 s each on 16 vCPUs (AMD EPYC, Intel Xeon)."]}